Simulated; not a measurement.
{"formula": "K2MnBr6", "space_group": "P2_1/c", "property": "refractive index and optical absorption", "method": {"name": "r²SCAN+U+rVV10 by independent particles, moved to HSE06's gap, without excitons, local fields, phonons or spin–orbit coupling", "program": "dft", "known_error": "We have no test on magnets, and in our tests on 54 other crystals with direct gaps over 1.2 eV, it missed the refractive index measured below the gap by 3% on average."}, "notes": ["HSE06 can hold up moments and open a false gap in a compound that is really a metal, as many with one d electron or a mixed valence are.", "The onsets share the error of HSE06's gap. In our tests on 44 magnetic insulators of 3d metals, HSE06 missed the measured gap, mostly an edge of absorption, by 0.7 eV on average, and was usually too wide.", "Coordinates of k are in the reciprocal axes of the conventional cell.", "The remaining notes are on the crystal's structure and ground state.", "In our tests on five chlorides and bromides, the gap in r²SCAN with a U was up to 1.5 eV too narrow.", "r²SCAN+U+rVV10 can choose the wrong magnetic order, or give one to a crystal that really has none."], "caution": "Some of these results are doubtful; see the notes after them.", "values": {"refractive_index_at_long_wavelengths": 2.52, "electronic_permittivity": 6.34, "refractive_index_at_589_nm": 1.22, "refractive_index_at_589_nm_by_polarisation": {"at 60° from c": 1.32, "at 25° from a": 1.14, "along b": 1.2}, "birefringence_at_long_wavelengths": 0.077, "birefringence_at_589_nm": 0.176, "abbe_number": null, "onset_of_direct_absorption_at_1_per_μm_eV": 1.12, "onset_above_band_gap_eV": 0.27, "onset_of_direct_absorption_at_10_per_μm_eV": 1.42, "direct_absorption_at_589_nm_per_μm": 37, "efficiency_of_an_ideal_solar_cell_0.5_μm_thick_by_direct_absorption_percent": 24.4}, "structure": {"cell": {"a": 7.072, "b": 7.08, "c": 12.717, "beta": 124.42}, "sites": [["K", "4e", 0.239, 0.0262, 0.7505], ["Mn", "2a", 0, 0, 0], ["Br", "4e", 0.1995, 0.2195, 0.4911], ["Br", "4e", 0.2644, 0.7088, 0.4846], ["Br", "4e", 0.2652, 0.5069, 0.7361]], "relaxed_in": "r²SCAN+U+rVV10 (U = 1.7 eV on Mn)", "starting_structure": "a guess, made by putting other elements into another crystal's structure, and relaxing or resizing it with learned potentials"}, "ground_state": {"method": "r²SCAN+U+rVV10", "program": "dft", "energy_above_hull_meV_per_atom": 45, "magnetic_order": "ferromagnetic"}, "notes_on_the_results": {"notes": ["Every transition is moved up by 0.58 eV, which makes the least direct gap 0.90 eV, as in HSE06. The band gap in HSE06 is 0.85 eV, and without phonons nothing is absorbed between the two.", "The transition across r²SCAN+U+rVV10's least direct gap, at the zone-boundary point k = (0.5, 0.5, −0.5), is forbidden or nearly so: its Kane energy 2|p|²/m is under 0.01 eV. The first transition at that point whose mean Kane energy is 1 eV or more lies 2.26 eV higher.", "Some polarisation reaches 1 per μm at 1.00 eV, and at 1.14 eV all of them do, a spread of 0.14 eV. The first polarisation lies nearly perpendicular to the ab plane and the last at 13° from a, 87° apart.", "Up to 8 eV, the mean ε₂, smoothed by 0.1 eV, has peaks of 10 at 1.8 eV, 4.4 at 4.1 eV and 1.3 at 6.2 eV.", "Light of 589 nm lies above the direct gap, so the index there is the real part of a complex one, which we haven't tested and which can change fast with the wavelength. The mean index doesn't rise from 656 nm to 486, where it is 2.52 and 1.39, so it has no Abbe number.", "Sunlight (AM1.5G) offers 52.4 mA/cm² above the band gap of 0.85 eV, of which a film 500 nm thick on a mirror, with no reflection at its front, absorbs 47.4 by direct transitions. With only the radiative loss of a perfect absorber with that gap, a film's efficiency would be 24.4%. That is as uncertain as the absorption near the edge.", "The shift exceeds the gap that it corrects, so the strength of the absorption near the edge is uncertain. Where that absorption is strong, the index is uncertain too, even at long wavelengths. In a magnet one shift for all transitions is crude, and those within an ion's own shell, which colour many such crystals, are missing."]}, "run_times": {"this_property": ["HSE06 single point with band energies, 2 runs (18 atoms, 18 k-points, spin-polarised): 53 s (bands at 7 k-points) and 77 s (bands at 8 k-points) on 16 vCPUs (AMD EPYC).", "HSE06 single point with band energies (18 atoms, 18 k-points, bands at 8 k-points, spin-polarised): 61 s on 32 vCPUs (Intel Xeon).", "PBEsol+U single point, 6 runs (18 atoms, 4 k-points, spin-polarised): 8 to 13 s each on 4 vCPUs, summing to 67 s.", "PBEsol+U search for the lowest filling of the orbitals (18 atoms, 4 k-points, spin-polarised, light settings): 15 s on 4 vCPUs (Intel Xeon).", "r²SCAN+U+rVV10 single point with independent-particle optics (18 atoms, 96 k-points, 181 bands, k·p interpolation between the k-points, spin-polarised): 77 s on 16 vCPUs (AMD EPYC).", "r²SCAN+U+rVV10 single point with independent-particle optics (18 atoms, 96 k-points, 1 k-point for the optics, 34 empty bands, spin-polarised): 77 s on 16 vCPUs (AMD EPYC).", "Together these used 1.9 vCPU-hours."]}}